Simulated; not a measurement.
{"formula": "MgCd4Te5", "space_group": "R3m", "property": "surface energy and band edges", "of": {"face": "(1 0 -1 1)", "terminations": ["Cd, with Te at 0.20 Å, Cd at 0.79 Å, Te at 0.99 Å and Mg at 1.59 Å beneath it as cut", "Te, with Cd at 0.20 Å, Te at 0.79 Å, Cd at 0.99 Å, Te at 1.59 Å and Mg at 1.79 Å beneath it as cut"]}, "method": {"name": "r²SCAN+rVV10 on a slab", "program": "dft"}, "notes": ["The cut breaks 6.9 Cd–Te (2.82 Å) and 1.2 Mg–Te (2.80 Å) bonds per nm², for the two new faces together.", "The slab's two sides differ, so its energy and stress are their means, and any pair of numbers is in the order of the terminations.", "The slab is bare and stoichiometric. A learned potential (PET-OMat) chose its cut.", "The values leave out spin–orbit coupling.", "The remaining notes are on the crystal's structure and ground state.", "The gap in r²SCAN+rVV10 is typically 20 to 30% too narrow, by our tests.", "With spin–orbit coupling a gap in r²SCAN+rVV10 is usually too narrow, so it needn't be nearer the real one than the gap without."], "caution": "Some of these results are doubtful; see the notes after them.", "values": {"mean_surface_energy_J_per_m2": null, "ionisation_energy_eV": null, "electron_affinity_eV": null}, "structure": {"cell": {"a": 4.601, "c": 56.287}, "sites": [["Mg", "3a", 0, 0, 0], ["Cd", "3a", 0, 0, 0.1998], ["Cd", "3a", 0, 0, 0.3991], ["Cd", "3a", 0, 0, 0.6001], ["Cd", "3a", 0, 0, 0.7995], ["Te", "3a", 0, 0, 0.1496], ["Te", "3a", 0, 0, 0.3488], ["Te", "3a", 0, 0, 0.5499], ["Te", "3a", 0, 0, 0.7493], ["Te", "3a", 0, 0, 0.9504]], "relaxed_in": "r²SCAN+rVV10", "starting_structure": "a calculated one from the Alexandria database", "slab": {"atoms": 50, "thickness_A": 19.9, "surface_cell": {"a": 4.6, "b": 18.95, "gamma": 97.0}}}, "ground_state": {"method": "r²SCAN+rVV10", "program": "dft", "energy_above_hull_meV_per_atom": 1, "magnetic_order": "none"}, "notes_on_the_results": {"notes": ["As cut, the slab has an electric field inside, from a polar cut or from charge that passes between its sides, and it wasn't relaxed. Another termination of this face needn't have one. Such a field tilts a slab's levels, and makes its energy depend on its thickness. So its figures are unreliable, and none is given as a value."], "on_the_method": {"known_error": "None applies, since it gives no value."}}, "run_times": {"this_property": ["The learned potential PET-OMat, first guess at the structure, which DFT may not use (10 atoms): 7 s on 4 vCPUs (Intel Xeon).", "The learned potential PET-OMat, screening and relaxations of candidate slabs, 4 runs (at most 128 atoms): from 34 s (1 face) to 4.3 min (14 faces) on 16 vCPUs, summing to 7.7 min.", "r²SCAN+rVV10 relaxation in a fixed cell, 4 runs (cell with vacuum): from 50 s (50 atoms, 3 k-points, 4 steps) to 2.5 min (80 atoms, 4 k-points, 5 steps) on 16 vCPUs (AMD EPYC), summing to 6.0 min.", "r²SCAN+rVV10 single point, 17 runs: from 24 s (50 atoms, 2 k-points, cell with vacuum) to 6.8 min (80 atoms, 21 k-points, cell with vacuum) on 16 vCPUs (AMD EPYC), summing to 39 min.", "r²SCAN+rVV10 single point, 4 runs (10 atoms): from 15 s (55 k-points) to 33 s (66 k-points) on 4 vCPUs (AMD EPYC), summing to 1.8 min.", "r²SCAN+rVV10 single point with band energies, 2 runs (80 atoms, cell with vacuum): 4.8 min (6 k-points, bands at 11 k-points) and 5.5 min (5 k-points, bands at 13 k-points) on 16 vCPUs (AMD EPYC).", "r²SCAN+rVV10 single point with band energies, 2 runs (10 atoms, bands at 1 k-point): 5 s (25 k-points) and 6 s (49 k-points) on 4 vCPUs (AMD EPYC).", "HSE06 single point (10 atoms, 49 k-points): 21 s on 16 vCPUs (AMD EPYC).", "HSE06 single point, 2 runs (50 atoms, cell with vacuum): 14 min (2 k-points) and 32 min (3 k-points) on 32 vCPUs (AMD EPYC).", "Together these used 42 vCPU-hours.", "These runs were for 6 cuts of its faces together."]}}